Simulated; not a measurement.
{"formula": "Au14InSb", "space_group": "Amm2", "property": "electric field gradients and quadrupole couplings", "method": {"name": "r²SCAN", "program": "dft", "known_error": "In our tests on 74 crystals, 83 quadrupole couplings of various elements lay typically 10% from the measured ones, and within 25% four times in five, though small ones can be far off."}, "notes": ["Spin–orbit coupling is left out, which can move the gradients at and beside Au, In and Sb. In our tests it moved some heavy elements' by next to nothing, and Bi's in Bi₂Se₃ by over half."], "caution": "Some of these results are doubtful; see the notes after them.", "structure": {"cell": {"a": 9.407, "b": 6.527, "c": 9.569}, "sites": [["Au", "2a", 0, 0, -0.0117], ["Au", "2a", 0, 0, 0.5], ["Au", "4c", 0.2405, 0, 0.6887], ["Au", "4c", 0.2538, 0, 0.1847], ["Au", "4d", 0, 0.2355, 0.2424], ["Au", "4e", 0.5, 0.2372, 0.7623], ["Au", "8f", 0.2429, 0.2495, 0.9357], ["In", "2b", 0.5, 0, 1.0134], ["Sb", "2b", 0.5, 0, 0.5031]], "relaxed_in": "r²SCAN", "starting_structure": "a calculated one from the Alexandria database"}, "values": {"sites": null}, "ground_state": {"method": "r²SCAN", "program": "dft", "energy_above_hull_meV_per_atom": 61, "magnetic_order": "none"}, "notes_on_the_results": {"notes": ["The gradients are for atoms at rest. Vzz is the tensor's principal value of largest size, in 10²¹ V/m², and η its asymmetry. C_Q is the size of eQVzz/h, for ¹⁹⁷Au, which has spin 3/2 and Q = +547 mb (Stone, IAEA, INDC(NDS)-0833, 2021). A site's number counts its element's sites in the structure's order. None is given as a value, since a gradient at Au didn't settle.", "At Au1, Vzz = −3.16 along a and η = 0.29, so ¹⁹⁷Au has C_Q = 41.8 MHz and its NQR line at 21.2 MHz. A coarser mesh of k-points changes it by 9%.", "At Au2, Vzz = +5.37 along b and η = 0.52, so ¹⁹⁷Au has C_Q = 71.0 MHz and its NQR line at 37.1 MHz. A coarser mesh of k-points changes it by 9%.", "At Au3, Vzz = +4.89 towards a neighbouring Sb and η = 0.91, so ¹⁹⁷Au has C_Q = 64.7 MHz and its NQR line at 36.6 MHz. A coarser mesh of k-points changes it by 10%.", "The gradient at Au4 didn't settle, since its Vzz of about +1.02 changes by 0.53 on a coarser mesh of k-points.", "At Au5, Vzz = +2.79 at 42° to its shortest bond (to Au) and η = 0.66, so ¹⁹⁷Au has C_Q = 36.9 MHz and its NQR line at 19.7 MHz. A coarser mesh of k-points changes it by 15%.", "At Au6, Vzz = −10.5 along a and η = 0.34, so ¹⁹⁷Au has C_Q = 138 MHz and its NQR line at 70.4 MHz.", "At Au7, Vzz = −6.33 at 60° to its shortest bond (to Au) and η = 0.20, so ¹⁹⁷Au has C_Q = 83.7 MHz and its NQR line at 42.1 MHz.", "By Löwdin's projections, Au2's d orbitals hold 9.78 electrons, and dxy + dx²−y² − (dxz + dyz)/2 − dz² is −0.01, with z along the axis of Vzz; Au6's d orbitals hold 9.72 electrons, and dxy + dx²−y² − (dxz + dyz)/2 − dz² is −0.05, with z along the axis of Vzz; Au7's d orbitals hold 9.75 electrons, and dxy + dx²−y² − (dxz + dyz)/2 − dz² is −0.01, with z along the axis of Vzz. These counts move charge from anions to cations, so they compare only between sites with like neighbours, and to about 0.03 electron. A positive imbalance makes Vzz more positive, but uneven p orbitals, which aren't counted, often outweigh it.", "Vzz at other sites: In +7.40, Sb +3.77.", "At another element's site that isn't called unsure, a coarser mesh of k-points may change the gradient by up to a quarter, or by 0.04 × 10²¹ V/m² where it is small."]}, "run_times": {"this_property": ["r²SCAN single point with electric field gradients, 2 runs (16 atoms, 800 eV cutoff): 1.8 min (360 k-points) and 4.3 min (847 k-points) on 16 vCPUs (Intel Xeon).", "r²SCAN single point (16 atoms, 864 k-points): 2.2 min on 16 vCPUs (Intel Xeon).", "Together these used 2.2 vCPU-hours."]}}